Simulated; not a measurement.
{"material": "amorphous Ga₅₀In₄₃Zn₇ oxide", "nominal_atomic_percent": {"Ga": 20.28, "In": 17.44, "O": 59.43, "Zn": 2.84}, "how_its_cells_were_made": "The learned potential PET-MAD-S 1.6 cooled 6 melts of about 101 atoms (starting temperature 3100 to 3700 K) at 68 to 81 K/ps, with its pressure corrected to DFT's, to 45% of their starting temperature, and then to 300 K in a few ps. VASP, in r²SCAN+rVV10 without spin, then relaxed each glass's atoms and volume at 0 K. Springs kept the hot anions from pairing. So fast a quench leaves more disorder than a real glass has, and the composition may really crystallise or unmix.", "cell": "Number 5 of 6. One cell's values scatter about the glass's.", "atoms_in_the_cell": {"Ga": 20, "In": 18, "O": 59, "Zn": 2}, "structure": {"method": "A learned potential's quench, last relaxed in r²SCAN+rVV10 by our DFT code.", "cubic_cell_side_angstrom": 10.67, "positions_angstrom": {"Ga": [[1.53, 2.7, 7.86], [10.35, 1.33, 10.47], [5.98, 0.97, 9.08], [8.54, 7.29, 1.42], [9.42, 4.17, 0.87], [0.56, 7.24, 7.92], [3.0, 8.63, 8.67], [3.19, 5.83, 3.28], [10.05, 4.34, 8.28], [3.87, 7.93, 1.16], [8.15, 6.95, 4.52], [7.12, 0.86, 4.58], [0.98, 10.53, 7.81], [7.34, 4.08, 9.05], [3.42, 5.16, 7.49], [4.15, 10.28, 3.45], [7.23, 2.01, 1.06], [5.53, 6.01, 5.23], [9.44, 9.59, 5.4], [2.2, 1.11, 5.09]], "In": [[4.9, 2.46, 6.67], [5.92, 9.36, 6.53], [1.51, 3.19, 2.26], [2.67, 7.95, 5.62], [2.91, 0.5, 0.54], [4.39, 3.42, 9.91], [8.23, 7.12, 7.55], [6.81, 9.59, 1.91], [8.27, 3.79, 4.11], [0.31, 6.16, 2.87], [9.02, 1.62, 7.07], [8.31, 9.66, 9.51], [6.22, 5.07, 1.83], [9.88, 1.2, 3.19], [0.59, 8.75, 10.67], [4.86, 2.68, 3.47], [5.7, 7.13, 9.56], [2.08, 5.38, 10.52]], "O": [[3.28, 3.31, 7.9], [10.2, 10.61, 6.71], [6.31, 2.48, 5.06], [5.38, 6.69, 0.91], [9.02, 4.75, 9.82], [3.94, 1.11, 2.38], [4.82, 9.09, 2.22], [8.83, 1.93, 4.93], [9.26, 7.84, 5.77], [4.8, 4.79, 6.34], [7.87, 8.0, 3.02], [10.34, 7.58, 1.47], [5.24, 0.45, 7.44], [9.75, 3.22, 2.62], [6.87, 8.58, 8.34], [1.68, 7.26, 9.47], [1.73, 4.76, 3.77], [7.53, 8.35, 0.33], [0.48, 4.84, 1.19], [0.29, 3.41, 6.67], [10.23, 9.93, 3.78], [9.61, 5.54, 4.4], [8.47, 3.53, 7.62], [1.46, 8.73, 7.21], [1.17, 1.71, 3.74], [6.69, 7.35, 5.85], [4.2, 8.54, 10.07], [2.66, 9.98, 4.52], [4.57, 4.66, 3.07], [3.04, 3.73, 0.81], [0.19, 1.5, 8.71], [4.26, 1.33, 9.95], [9.83, 10.28, 0.18], [8.31, 5.49, 1.67], [1.1, 1.55, 0.94], [5.96, 2.85, 8.49], [4.12, 6.95, 4.44], [5.58, 10.36, 4.55], [1.99, 6.1, 6.74], [2.19, 9.34, 1.4], [1.4, 7.51, 4.02], [6.79, 3.06, 2.54], [7.73, 0.61, 2.76], [2.06, 1.07, 6.92], [6.41, 3.71, 0.1], [3.96, 5.54, 9.25], [4.11, 8.26, 7.21], [3.59, 2.27, 5.05], [7.78, 10.31, 5.81], [10.03, 5.97, 7.37], [2.67, 6.59, 1.64], [9.82, 8.23, 8.86], [8.92, 2.37, 0.34], [6.64, 0.46, 0.25], [1.05, 4.13, 9.11], [1.91, 10.05, 9.39], [7.85, 0.76, 8.6], [6.95, 5.45, 4.14], [6.87, 5.81, 8.5]], "Zn": [[0.58, 5.01, 5.62], [1.23, 9.22, 3.13]]}}, "density": {"method": "The volume that VASP's r²SCAN+rVV10 gave after the learned potential's quench.", "known_error": "It was 4% from the measured density (root mean square) in 45 oxide glasses and dense films.", "g_per_cm3": 6.2}, "thermal_conductivity": {"method": "Calculated by the harmonic theory of Allen and Feldman, in r²SCAN+rVV10 without spin, by our plane-wave PAW DFT code. That relaxed the cell's atoms again at its volume, to 0.003 eV/Å, and found its force constants by perturbation theory, at 500 eV and Γ. They were interpolated to 4×4×4 wavevectors, with the long-ranged forces of the Born charges. A mode's diffusivity sums its couplings to the others by the heat flux, and we gave that sum's delta function a Gaussian's standard deviation of 1.1 meV, which is four spacings of the lower half of the modes. The modes have Bose–Einstein statistics, and the structure is frozen at every temperature. Anharmonicity, the long free paths of sound waves, any electrons' heat and a film's interfaces are left out.", "known_error": "It usually reads low, and it failed its check on films. For about 55 bulk oxide glasses at room temperature, it gave a median 0.8 of the measured value, and 0.65 to 1.1 for eight in ten. About a quarter of those were measured as diffusivities, which we multiplied by our own heat capacities. For 19 oxide and nitride films the median was 0.8 too, but that range was 0.5 to 1.6, and it predicted the changes between one laboratory's films no better than assuming none. In–Zn and In–Ga–Zn oxides read 0.45 to 0.75, and no oxide of Hf or Zr could be checked. Other temperatures are nearly unchecked, and the cold values can be much lower still, as Si₃N₄'s was at 100 K.", "at_300_k_w_per_m_k": 0.808, "along_x_y_and_z_at_300_k_w_per_m_k": [0.82, 0.789, 0.814], "by_temperature_w_per_m_k": {"100 K": 0.449, "150 K": 0.593, "200 K": 0.692, "250 K": 0.76, "300 K": 0.808, "400 K": 0.866, "500 K": 0.897, "600 K": 0.916}}, "dielectric_response": {"method": "Perturbation theory in r²SCAN+rVV10 by our DFT code, on a shifted 2×2×2 mesh, with the ions' part from the harmonic modes at Γ. One soft mode can dominate that part in a cell.", "known_error": "These weren't themselves checked against measurements. In 356 oxide cells both constants were a median 2% above those of a method in VASP, whose static constant erred by about 25% against measured oxides. That one was 1.6 to 1.8 times too high for five of nine films with much La or Zr, and only 0.4 to 0.6 of the four highest measured constants, those of Nb₂O₅, SrTa₂O₆, LaLuO₃ and a bismuth borate.", "electronic_dielectric_constant": 4.07, "static_dielectric_constant": 14.4, "mean_born_charges_e": {"Ga": 2.94, "In": 3.3, "O": -2.08, "Zn": 2.27}}, "run_times": ["r²SCAN+rVV10 relaxation, perturbation theory with a field and Allen–Feldman sums in our DFT code (99 atoms): 585 s on 16 vCPUs (AMD EPYC)."]}